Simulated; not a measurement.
{"material": "amorphous Ga₆₀Sn₄₀ oxide", "nominal_atomic_percent": {"Ga": 22.22, "O": 62.96, "Sn": 14.81}, "how_its_cells_were_made": "The learned potential PET-MAD-S 1.6 cooled 6 melts of about 99 atoms (starting temperature 3300 to 3900 K) at 73 to 85 K/ps, with its pressure corrected to DFT's, to 45% of their starting temperature, and then to 300 K in a few ps. VASP, in r²SCAN+rVV10 without spin, then relaxed each glass's atoms and volume at 0 K. Springs kept the hot anions from pairing. So fast a quench leaves more disorder than a real glass has, and the composition may really crystallise or unmix.", "cell": "Number 3 of 6. One cell's values scatter about the glass's.", "atoms_in_the_cell": {"Ga": 22, "O": 61, "Sn": 14}, "structure": {"method": "A learned potential's quench, last relaxed in r²SCAN+rVV10 by our DFT code.", "cubic_cell_side_angstrom": 10.551, "positions_angstrom": {"Ga": [[2.6, 9.57, 8.82], [8.34, 4.26, 10.5], [9.92, 9.41, 8.21], [7.31, 9.06, 9.99], [6.49, 9.74, 7.4], [10.46, 2.7, 8.65], [9.98, 4.17, 5.51], [5.86, 2.57, 1.06], [7.6, 6.24, 5.08], [5.6, 4.2, 6.62], [1.27, 6.4, 0.26], [8.2, 9.16, 3.68], [9.45, 6.59, 2.28], [5.19, 4.55, 3.57], [1.85, 1.62, 0.28], [10.25, 5.73, 7.96], [4.78, 0.44, 9.95], [3.2, 2.35, 7.77], [2.72, 8.97, 3.0], [6.91, 2.05, 8.57], [4.94, 5.01, 0.14], [1.47, 0.44, 5.99]], "O": [[6.24, 8.2, 0.61], [8.47, 4.82, 4.21], [3.79, 4.24, 7.24], [8.83, 1.96, 8.24], [9.38, 2.42, 2.68], [7.28, 2.69, 10.41], [2.87, 10.44, 7.19], [8.81, 5.47, 9.05], [0.05, 0.46, 7.14], [4.61, 6.28, 1.51], [0.88, 9.51, 9.33], [1.36, 9.08, 5.44], [4.34, 3.39, 0.45], [3.1, 7.46, 4.05], [1.62, 6.09, 5.97], [7.93, 7.44, 2.63], [2.97, 0.29, 10.41], [6.34, 9.23, 3.56], [2.32, 7.85, 0.28], [6.74, 1.11, 6.84], [2.94, 7.85, 7.57], [9.09, 4.93, 1.58], [8.52, 7.9, 5.07], [6.56, 0.05, 9.21], [6.43, 5.94, 6.56], [6.89, 7.97, 8.53], [0.79, 4.03, 4.1], [0.15, 6.85, 3.7], [9.09, 9.75, 2.1], [5.52, 0.77, 1.13], [8.38, 9.64, 7.17], [1.73, 2.31, 9.03], [10.4, 7.68, 7.63], [0.18, 3.96, 7.29], [6.96, 1.18, 3.58], [4.39, 9.22, 9.26], [9.23, 10.49, 4.59], [5.39, 8.94, 6.22], [1.3, 5.69, 9.07], [5.93, 3.56, 4.98], [8.94, 2.63, 5.41], [10.15, 3.47, 10.36], [4.2, 2.02, 3.24], [4.29, 6.16, 9.32], [2.5, 2.15, 6.04], [9.05, 9.38, 9.89], [4.73, 1.8, 8.64], [1.11, 9.49, 2.41], [6.72, 5.41, 10.42], [9.43, 5.83, 6.22], [6.4, 3.78, 2.38], [4.25, 8.92, 1.97], [1.41, 5.35, 1.79], [10.28, 7.31, 0.76], [1.13, 1.14, 4.23], [6.57, 3.89, 8.1], [3.39, 4.48, 3.91], [1.78, 2.6, 1.9], [0.24, 0.81, 0.84], [5.93, 6.22, 4.01], [3.59, 10.11, 4.25]], "Sn": [[1.91, 5.83, 3.89], [7.67, 2.98, 3.83], [8.73, 0.92, 6.4], [2.5, 2.6, 4.0], [5.22, 0.31, 3.14], [5.91, 7.55, 2.52], [10.48, 7.6, 5.63], [6.96, 6.01, 8.5], [10.27, 0.6, 2.92], [3.48, 8.86, 5.9], [0.12, 3.71, 1.8], [2.8, 5.92, 7.74], [4.27, 7.84, 0.12], [0.05, 9.32, 0.64]]}}, "density": {"method": "The volume that VASP's r²SCAN+rVV10 gave after the learned potential's quench.", "known_error": "It was 4% from the measured density (root mean square) in 45 oxide glasses and dense films.", "g_per_cm3": 5.9}, "thermal_conductivity": {"method": "Calculated by the harmonic theory of Allen and Feldman, in r²SCAN+rVV10 without spin, by our plane-wave PAW DFT code. That relaxed the cell's atoms again at its volume, to 0.003 eV/Å, and found its force constants by perturbation theory, at 500 eV and Γ. They were interpolated to 4×4×4 wavevectors, with the long-ranged forces of the Born charges. A mode's diffusivity sums its couplings to the others by the heat flux, and we gave that sum's delta function a Gaussian's standard deviation of 1.1 meV, which is four spacings of the lower half of the modes. The modes have Bose–Einstein statistics, and the structure is frozen at every temperature. Anharmonicity, the long free paths of sound waves, any electrons' heat and a film's interfaces are left out.", "known_error": "It usually reads low, and it failed its check on films. For about 55 bulk oxide glasses at room temperature, it gave a median 0.8 of the measured value, and 0.65 to 1.1 for eight in ten. About a quarter of those were measured as diffusivities, which we multiplied by our own heat capacities. For 19 oxide and nitride films the median was 0.8 too, but that range was 0.5 to 1.6, and it predicted the changes between one laboratory's films no better than assuming none. In–Zn and In–Ga–Zn oxides read 0.45 to 0.75, and no oxide of Hf or Zr could be checked. Other temperatures are nearly unchecked, and the cold values can be much lower still, as Si₃N₄'s was at 100 K.", "at_300_k_w_per_m_k": 0.828, "along_x_y_and_z_at_300_k_w_per_m_k": [0.87, 0.787, 0.827], "by_temperature_w_per_m_k": {"100 K": 0.444, "150 K": 0.598, "200 K": 0.703, "250 K": 0.776, "300 K": 0.828, "400 K": 0.892, "500 K": 0.928, "600 K": 0.949}}, "dielectric_response": {"method": "Perturbation theory in r²SCAN+rVV10 by our DFT code, on a shifted 2×2×2 mesh, with the ions' part from the harmonic modes at Γ. One soft mode can dominate that part in a cell.", "known_error": "These weren't themselves checked against measurements. In 356 oxide cells both constants were a median 2% above those of a method in VASP, whose static constant erred by about 25% against measured oxides. That one was 1.6 to 1.8 times too high for five of nine films with much La or Zr, and only 0.4 to 0.6 of the four highest measured constants, those of Nb₂O₅, SrTa₂O₆, LaLuO₃ and a bismuth borate.", "electronic_dielectric_constant": 3.95, "static_dielectric_constant": 13.2, "mean_born_charges_e": {"Ga": 3.05, "O": -2.03, "Sn": 4.05}}, "run_times": ["r²SCAN+rVV10 relaxation, perturbation theory with a field and Allen–Feldman sums in our DFT code (97 atoms): 393 s on 16 vCPUs (AMD EPYC)."]}